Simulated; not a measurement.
{"property": "capture of carriers at a defect's level", "host": "wurtzite GaN", "formula": "GaN", "space_group": "P6_3mc", "defect": "an interstitial Pt", "symbol": "Pt_i", "level": "(+2/+1)", "series": ["Capture at the levels of Pt_i in wurtzite GaN", "Capture at the (+2/+1) level of Pt_i in wurtzite GaN, alone and with a neighbouring defect", "Capture at the (+2/+1) level of interstitials in wurtzite GaN", "Capture at the (+2/+1) level of interstitial Pt, in several hosts"], "method": "Every value is calculated by DFT, and not measured, in our plane-wave PAW DFT code. Each is under its method's name: the screened hybrid HSE06; DD-r²SCAN, which is r²SCAN with a share of 1/ε∞ = 0.184 of unscreened exact exchange; the middle-range hybrid HISS; or plain r²SCAN, whose gap is too narrow. The cell has 156 sites, on r²SCAN's lattice, with one mean-value k-point and smooth cutoffs centred on 480 eV (HSE06 and HISS) and 570 eV (DD-r²SCAN and r²SCAN). Each charge's start came from a search of many sites, shapes and spins in r²SCAN and HSE06. HSE06 relaxed those starts. To find two states that a downhill path joins, one charge's structure is then given the other charge and relaxed. Each method relaxed both states at those spins, and followed each along the line through the minima, with closed shells kept unpolarised. Lower electronic states were searched for at both minima's structures, and not at the other points. The points take a looser SCF tolerance than the default, which moved a test's energy by under 0.2 meV. Where the carrier leaves its orbital on the defect, the difference of the two curves is extended as a straight line. Levels have Kumagai and Oba's correction (Phys. Rev. B 89, 195205), and count from that method's own band edges. The ions beyond the cell are added, as a second vibration that a point charge displaces, to the relaxation energies, Huang–Rhys factors, light, barriers and cross-sections. Cross-sections follow Alkauskas, Yan and Van de Walle (Phys. Rev. B 90, 075202), on each method's anharmonic curves. All take HSE06's electron–phonon coupling with the bands within 26 meV of the edge, uncorrected for the cell's charge, and a point charge's Sommerfeld factor at HSE06's harmonic mean mass. That analysis is by our own code. There is no spin–orbit coupling, dispersion term, vibrational entropy or narrowing of the gap by vibrations.", "lab_check": {"result": "This kind missed most of the marks that were set before it was compared with measurements. Only its levels passed. The figures are HSE06's, mostly for Si, Ge and GaN, and no gate oxide or silicon nitride was checked.", "levels": "Passed in HSE06 and DD-r²SCAN, and missed in the other two. 55 of 57 were found, and missed by 0.13 eV on average (10% of the gap), and by up to 0.67. DD-r²SCAN's missed by 0.13, HISS's by 0.18 and r²SCAN's by 0.28. Differences within a host missed by 0.14 eV, which is 90% of their mean size, though those over 0.2 eV had the right sign in 93% of pairs. The only three in oxides (Ga₂O₃ and ZnO) were all about 0.4 eV too shallow (34 to 71% of their depth). HSE06's gaps of GaN and AlN are 8% too narrow, and the other hybrids' 5 to 16% too wide. Oxides' gaps may be further off.", "relaxation_energies": "Missed. 20 were too large by 0.17 eV on average (53% of the measured mean), as an offset and not a factor, and the other hybrids' were larger still. In GaN about 0.07 eV of that comes from how the measured ones are defined. Changes within a host were good to 28%, and those over 0.1 eV had the right sign in 96% of pairs. Ten phonon energies were 37% too low, largely as they leave out the ions beyond the cell.", "light": "Missed. All 16 energies were too low, by 0.45 eV on average (17%; DD-r²SCAN's missed by 12% and HISS's by 11%) and by up to 1.3 in ZnO, though changes over 0.2 eV within a host all had the right sign. Ten widths in GaN were within 11% on average, but their order was unreliable.", "cross_sections": "Missed badly. 30 of 44 got a value. The 16 that release under three times their relaxation energy were off by a median factor of 10, and by up to 10⁵. The other 14 were off by a median factor of about 6,000, and by up to 10¹⁰ or more, nearly all too low, as were all 7 at attractive centres.", "barriers": "Missed. The cross-sections' own had a value for only 11, which missed by 0.02 eV on average, or as much as their size. Of the 16 classical barriers on the curves, 8 were under 0.1 eV, and the rest were 0.12 to 2.3 eV. So a high barrier or a small cross-section here doesn't show that the real capture is slow."}, "known_error": "A random sample, of 69 levels of 25 defects, was repeated in HSE06 in a cell about twice as large, at one k-point. In gaps over 2 eV the levels moved by 0.3% of the gap on average, the relaxation energies by 1.5% of their mean and the barriers by 5% of theirs. In narrower gaps those were 1.3%, 7% and 27%, the last mostly in a few cases. Cross-sections typically moved under twofold, but at worst by over 10⁵ (in Ge). By the later, fuller set of those repeats, about one in nine distances between the minima, and one in seven Huang–Rhys factors, moved by 10% or more. Searching 26 crossings in all coordinates changed their barriers by about 20% of their mean, and lowered 5 by over 0.1 eV. In a small cell, VASP's HSE06 repeated 172 sums of the two relaxation energies to 0.3% of their mean in the wider gaps, and to 0.5% in the narrower. In one more it ended in another electronic state, and was 55% higher. A barrier that rests on an extended curve is rough. Searching 47 defects again, with three times the random moves, found a state that was over 0.1 eV lower at 5 of their 154 stable charges (3%), all in oxides.", "definitions": "Q is the mass-weighted distance along the straight line from the higher charge's minimum (x = 0) to the lower's (x = 1). A charge's relaxation energy is its energy at the other's structure above its own minimum. Its phonon energy is from the cell's curvature along Q about that minimum, and its Huang–Rhys factor counts the phonons in its relaxation. A barrier on the curves is the least classical energy at which the two states meet, with the carrier at its band's edge. Tunnelling or a crossing off the line can make a real activation energy far lower, and a repulsive centre's field adds to it. Marcus's is (released − λ)²/4λ, for the mean relaxation energy λ, where the two are within twofold. A capture is inverted if it releases more than the final charge's relaxation energy. Light's energies are vertical ones, between the level and that band's edge. They're given where they lie in the gap and both charges keep the carrier on the defect, and don't show that it glows. A width is at half height, for a Gaussian. It takes one vibration along the line for all those in the cell, and so is narrower than they would give wherever soft and stiff ones both take part. A cross-section is for direct capture by many phonons alone, into one final structure, and is the coefficient over √(3kT/m), with the density-of-states mass. It leaves out capture through excited or hydrogen-like states, other vibrations, Auger capture and light, so a real one can be far larger. The carrier is taken to be in its band, though many oxides trap holes by themselves. A host's atom between the sites, with an empty site beside it, has sometimes just swung aside by about 1 Å, with its bonds whole. A small v is a vacancy.", "notes_with_values_in_HSE06_unless_they_name_another_method": ["Some of these results are doubtful; see the notes after them."], "band_gap_eV": {"HSE06": 3.21, "DD-r²SCAN": 3.69, "HISS": 4.06, "r²SCAN": 2.36}, "level_above_valence_band_eV": {"HSE06": 0.74, "DD-r²SCAN": 0.86, "HISS": 1.01, "r²SCAN": 0.19}, "distance_between_the_minima_u½Å": {"HSE06": 8.08, "DD-r²SCAN": 7.15, "HISS": 6.68, "r²SCAN": 9.59}, "longest_move_of_an_atom_Å": {"HSE06": 0.43, "DD-r²SCAN": 0.4, "HISS": 0.36, "r²SCAN": 0.5}, "part_of_each_relaxation_energy_from_ions_beyond_the_cell_eV": 0.14, "states": [{"charge": 2, "net_spin_μB": 0, "structure_in_HSE06": "One Pt lies between the sites, with 3 N at 1.80 to 2.17 Å and 4 Ga at 2.33 to 2.67 Å. Of the host's other atoms, these have drawn apart: Ga–N from 1.95 to 2.85 Å and Ga–N from 1.95 to 2.87 Å.", "relaxation_energy_eV": {"HSE06": 1.08, "DD-r²SCAN": 1.04, "HISS": 1.16, "r²SCAN": 0.8}, "phonon_energy_meV": {"HSE06": 18, "DD-r²SCAN": 19, "HISS": 20, "r²SCAN": 17}, "Huang_Rhys_factor": {"HSE06": 52.0, "DD-r²SCAN": 49.0, "HISS": 53.0, "r²SCAN": 40.0}}, {"charge": 1, "net_spin_μB": 1, "structure_in_HSE06": "One Pt lies between the sites, with 3 N at 1.94 to 2.44 Å and 5 Ga at 2.23 to 2.69 Å. Of the host's other atoms, these have drawn apart: Ga–N from 1.95 to 2.89 Å and Ga–N from 1.95 to 2.75 Å.", "relaxation_energy_eV": {"HSE06": 0.73, "DD-r²SCAN": 0.72, "HISS": 0.78, "r²SCAN": 0.72}, "phonon_energy_meV": {"HSE06": 14, "DD-r²SCAN": 14, "HISS": 15, "r²SCAN": 16}, "Huang_Rhys_factor": {"HSE06": 43.0, "DD-r²SCAN": 44.0, "HISS": 45.0, "r²SCAN": 36.0}}], "electron_capture": {"reaction": "Pt_i(+2) + e⁻ → Pt_i(+1)", "centre": "attractive", "energy_released_eV": {"HSE06": 2.48, "DD-r²SCAN": 2.83, "HISS": 3.04, "r²SCAN": 2.17}, "barrier_on_the_curves_eV": {"HSE06": "not found, as the level stops moving", "DD-r²SCAN": "not found, as the level stops moving", "HISS": "not found, as the level stops moving", "r²SCAN": "not found, as the level stops moving"}, "Marcus's_barrier_eV": {"HSE06": 0.69, "DD-r²SCAN": 1.08, "HISS": 1.11, "r²SCAN": 0.66}, "emitted_light_eV": {"HSE06": 1.75, "DD-r²SCAN": 2.11, "HISS": 2.26, "r²SCAN": 1.46}, "its_width_at_0_K_eV": {"HSE06": 0.29, "DD-r²SCAN": 0.29, "HISS": 0.3, "r²SCAN": 0.28}, "no_cross_section": "The curves give none."}, "hole_capture": {"reaction": "Pt_i(+1) + h⁺ → Pt_i(+2)", "centre": "repulsive", "energy_released_eV": {"HSE06": 0.74, "DD-r²SCAN": 0.86, "HISS": 1.01, "r²SCAN": 0.19}, "barrier_on_the_curves_eV": {"HSE06": 0.06, "DD-r²SCAN": 0.02, "HISS": 0.01}, "Marcus's_barrier_eV": {"HSE06": 0.01, "DD-r²SCAN": 0.0, "HISS": 0.0, "r²SCAN": 0.11}, "absorbed_light_that_frees_the_carrier_eV": {"HSE06": 1.46, "DD-r²SCAN": 1.58, "HISS": 1.8, "r²SCAN": 0.91}, "direct_multiphonon_cross_section_at_300_K_cm²": {"HSE06": 8.3e-18, "DD-r²SCAN": 3.2e-17, "HISS": 3.1e-17, "r²SCAN": 1.7e-21}, "its_range_among_the_hybrids_in_decades": 0.6, "in_HSE06": {"coupling_eV_per_u½Å": 0.0072, "coupling_taken_at": "Pt_i(+2)", "Sommerfeld_factor_at_300_K": 0.0056, "coefficient_at_300_K_cm³_per_s": 8.3e-11, "cross_section_cm²": {"150 K": 6.7e-19, "450 K": 2.3e-17}, "its_activation_energy_near_300_K_eV": 0.08}}, "agreement_between_methods": {"the_level_lies": {"in the gap's lower half": "HSE06, DD-r²SCAN, HISS and r²SCAN"}, "the_electron's_capture_is": {"inverted": "HSE06, DD-r²SCAN, HISS and r²SCAN"}, "the_hole's_capture_is": {"not inverted": "HSE06, DD-r²SCAN, HISS and r²SCAN"}, "range_of_λ_among_the_hybrids_as_percent_of_its_mean": 10}, "atoms_in_HSE06": {"orbital_that_takes_the_carrier": "By Löwdin's projections at x = 0.5 and one k-point, which can make like atoms differ, it has 36% on N1 (mostly p), 31% on Pt1 (mostly d), 8% on N3 (mostly p) and 6% on N2 (mostly p), and 2% on the half of the atoms that is furthest from the defect.", "bonds_and_near_distances_that_change_most_Å_from_+2_to_+1": ["Ga1–N1 2.868 → 2.154", "Ga2–N2 2.071 → 2.753", "N3–Pt1 2.167 → 2.439", "Ga4–Pt1 2.886 → 2.692", "N2–Pt1 2.163 → 1.996", "Ga3–Pt1 2.670 → 2.505"], "columns": "atom | place at x = 0, in Å from the defect's middle | move to x = 1, in Å | moments at x = 0 and 1, in μB | Bader charges likewise", "nearest_atoms": ["Pt1 | 0.00 0.00 0.00 | -0.01 0.41 0.05 | 0.00 0.33 | 0.18 -0.06", "N1 | -1.55 -0.88 -0.25 | 0.33 -0.22 0.16 | 0.00 0.34 | -1.10 -1.34", "N2 | 0.52 2.10 0.09 | 0.23 0.15 -0.11 | 0.00 0.14 | -1.57 -1.48", "N3 | 2.08 -0.60 0.09 | 0.07 -0.12 -0.01 | 0.00 0.03 | -1.57 -1.62", "Ga1 | 0.80 -1.94 1.00 | -0.20 0.15 -0.17 | 0.00 0.01 | 1.56 1.64", "Ga2 | -1.29 1.67 1.00 | -0.35 -0.17 0.11 | 0.00 0.00 | 1.56 1.46", "Ga3 | 2.19 1.26 0.85 | 0.05 -0.08 -0.04 | 0.00 0.01 | 1.69 1.66", "Ga4 | 0.45 2.10 -1.93 | 0.05 0.02 -0.04 | 0.00 0.00 | 1.70 1.69"]}, "curves_in_HSE06": {"columns": "x | Q in u½Å | the cell's energy in eV above its own minimum, of Pt_i(+2) | of Pt_i(+1). Brackets mark a point that the curve leaves out, as one charge's electrons are changing their state there or before it, and a dash one that wasn't obtained.", "points": ["-0.72 | -5.82 | 2.668 | 3.301", "-0.57 | -4.63 | 1.453 | 2.142", "-0.41 | -3.31 | 0.635 | 1.363", "-0.28 | -2.24 | 0.258 | 0.987", "0.00 | 0.00 | 0.000 | 0.582", "0.25 | 2.02 | 0.129 | 0.382", "0.50 | 4.04 | 0.399 | 0.210", "0.75 | 6.06 | 0.672 | 0.067", "1.00 | 8.08 | 0.935 | 0.000", "1.39 | 11.21 | (1.664) | 0.367", "1.47 | 11.92 | – | 0.620", "1.65 | 13.33 | – | 1.458", "1.80 | 14.53 | – | 2.685"]}, "host_crystal": {"primitive_cell_Å": ["3.1839 0.0000 0.0000", "-1.5920 2.7574 0.0000", "0.0000 0.0000 5.1846"], "supercell_matrix": [[3, -1, 1], [-2, -3, 2], [1, -2, -2]], "nearest_image_Å": 12.6, "means_over_directions_in_r²SCAN": {"optical_permittivity": 5.43, "static_permittivity": 9.95, "mean_longitudinal_optical_phonon_meV": 91}, "masses_of_one_band_and_valley_in_HSE06": {"electron": {"density_of_states": 0.2, "harmonic_mean": 0.2}, "hole": {"density_of_states": 1.4, "harmonic_mean": 0.51}}}, "notes_on_the_results": {"notes_with_values_in_HSE06_unless_they_name_another_method": ["At the other charge's structure Pt_i(+2) has a lower electronic state than the one whose values are given: by 0.06 eV in DD-r²SCAN (net spin 0 μB).", "In HSE06, DD-r²SCAN, HISS and r²SCAN the level stops moving along the line before it reaches the conduction band. An excited state, which an extended curve may follow, or other motions could still take it there, so this doesn't show that electrons are captured slowly."]}, "run_times": ["HSE06 relaxation and search for lower electronic states in our DFT code, 3 runs (157 atoms): 22 to 40 s each on one H100.", "HSE06 in our DFT code: both charges' relaxations, the points of both curves, and the searches for lower electronic states (157 atoms): 208 s on one H100.", "HSE06 relaxation of the perfect supercell, and band edges in the primitive cell, in our DFT code (156 atoms): 19 s on one H200.", "HSE06 electron–phonon couplings with the band edges in our DFT code (157 atoms): 130 s on one H100.", "DD-r²SCAN in our DFT code: both charges' relaxations, the points of both curves, and the searches for lower electronic states (157 atoms): 348 s on one H100.", "DD-r²SCAN relaxation of the perfect supercell, and band edges in the primitive cell, in our DFT code (156 atoms): 23 s on one H200.", "HISS in our DFT code: both charges' relaxations, the points of both curves, and the searches for lower electronic states (157 atoms): 308 s on one H100.", "HISS relaxation of the perfect supercell, and band edges in the primitive cell, in our DFT code (156 atoms): 28 s on one H200.", "r²SCAN in our DFT code: both charges' relaxations, the points of both curves, and the searches for lower electronic states (157 atoms): 2,151 s on 32 vCPUs (AMD EPYC 9755).", "r²SCAN relaxation of the perfect supercell, and band edges in the primitive cell, in our DFT code (156 atoms): 24 s on 32 vCPUs (AMD EPYC)."]}